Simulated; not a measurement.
{"formula": "K2Ca2AsP", "space_group": "P4mm", "property": "effective masses", "method": {"name": "r²SCAN+rVV10 without spin–orbit coupling or phonons, as the bare bands' conductivity masses, averaged over each edge's carriers at 300 K", "program": "The DFT code and BoltzTraP2 26.3.1", "known_error": "We have no test on bands as narrow as its holes', whose masses depend strongly on the functional, and whose real carriers often hop as small polarons, while in our tests the electrons' masses of 12 semiconductors were 8% off HSE06's."}, "notes": ["A carrier's mass is the harmonic mean over directions.", "The distance to the next band is the least at one k-point, among the states within 0.1 eV of the edge.", "The remaining notes are on the crystal's structure and ground state.", "The gap in r²SCAN+rVV10 is typically 20 to 30% too narrow, by our tests."], "structure": {"cell": {"a": 5.028, "c": 7.541}, "sites": [["K", "1a", 0, 0, 0], ["K", "1b", 0.5, 0.5, 0.2468], ["Ca", "2c", 0.5, 0, 0.6295], ["As", "1a", 0, 0, 0.4303], ["P", "1b", 0.5, 0.5, 0.8143]], "relaxed_in": "r²SCAN+rVV10", "starting_structure": "a calculated one from the Open Quantum Materials Database"}, "values": {"electron_mass_mₑ": 0.31, "electron_masses_by_direction_mₑ": {"in the ab plane": 0.27, "along c": 0.44}, "electron_density_of_states_mass_mₑ": 0.31, "effective_density_of_conduction_states_at_300_K_per_cm3": 4.3e+18, "conduction_bottom_at": "Γ", "distance_to_the_next_conduction_band_eV": 0.89, "hole_mass_mₑ": 4.7, "hole_masses_by_direction_mₑ": {"in the ab plane": 4.4, "along c": 5.6}, "hole_density_of_states_mass_mₑ": 6.9, "effective_density_of_valence_states_at_300_K_per_cm3": 4.5e+20, "valence_top_at": "M", "distance_to_the_next_valence_band_eV": 0.01}, "ground_state": {"method": "r²SCAN+rVV10", "program": "dft", "energy_above_hull_meV_per_atom": 1, "magnetic_order": "none"}, "run_times": {"this_property": ["r²SCAN+rVV10 single point with band energies, 2 runs (6 atoms, 75 k-points): 10 s (bands at 54 k-points) and 16 s (bands at 39 k-points) on 4 vCPUs (Intel Xeon).", "r²SCAN+rVV10 single point with band energies, 4 runs (6 atoms, 75 k-points): from 6 s (bands at 193 k-points) to 13 s (bands at 320 k-points) on 16 vCPUs (Intel Xeon), summing to 38 s.", "BoltzTraP2, band interpolation and Boltzmann transport (6 atoms, 6 bands, 501 irreducible k-points): 13 s on 4 vCPUs (Intel Xeon).", "Together these used 13 vCPU-minutes."]}}